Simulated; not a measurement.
{"formula": "Fr2KAt3", "space_group": "P-3m1", "property": "band gap", "method": {"name": "HSE06, without phonons or spin–orbit coupling, but for the values that name the coupling", "program": "dft", "known_error": "We have no test against measurement on compounds of At, and in our tests on ten ionic halides to which it gave 4 to 6 eV, HSE06 was 1.1 to 2.6 eV narrower than the measured band gap."}, "notes": ["The change that spin–orbit coupling makes to the gap is from HSE06 made self-consistent with it.", "The remaining notes are on the crystal's structure and ground state.", "Nearly all the compounds of At and Fr from which the hull is built are copies of like elements' compounds, so a missing competing phase is likelier than usual.", "Spin–orbit coupling, left out unless a result names it, is strong in At. In our r²SCAN tests it raised four astatides' formation energies by 0.2 eV per At atom, lowered KAtF₄'s by as much, and narrowed the astatides' gaps by up to 0.9 eV."], "values": {"band_gap_eV": 3.75, "gap_type": "direct", "valence_top_at": "Γ", "conduction_bottom_at": "Γ", "least_direct_gap_eV": 3.75, "band_gap_with_spin_orbit_eV": 2.84, "least_direct_gap_with_spin_orbit_eV": 2.84}, "structure": {"cell": {"a": 5.399, "c": 13.586}, "sites": [["Fr", "2d", "1/3", "2/3", 0.32], ["K", "1a", 0, 0, 0], ["At", "1b", 0, 0, 0.5], ["At", "2d", "1/3", "2/3", 0.8605]], "relaxed_in": "r²SCAN+rVV10", "starting_structure": "a guess, made by putting other elements into another crystal's structure, with its cell estimated from like compounds, by learned potentials and a fit to DFT's volumes"}, "ground_state": {"method": "r²SCAN+rVV10", "program": "dft", "energy_above_hull_meV_per_atom": 46, "band_gap_eV": 3.31, "band_gap_with_spin_orbit_eV": 2.48, "magnetic_order": "none"}, "run_times": {"this_property": ["HSE06 single point with band energies (6 atoms, 36 k-points, bands at 3 k-points): 29 s on 32 vCPUs (Intel Xeon).", "HSE06 single point (6 atoms, 9 k-points): 5 s on 16 vCPUs (AMD EPYC).", "HSE06+SOC single point (6 atoms, 9 k-points): 80 s on 32 vCPUs (Intel Xeon).", "Together these used 59 vCPU-minutes."]}}